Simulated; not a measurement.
{"formula": "Al2O3", "crystal": "Al2O3", "space_group": "R-3c", "property": "how much a point defect lowers the lattice thermal conductivity", "of": {"defect": "Mg on Al's site", "site": "12c (0, 0, 0.1482)", "charge": -1, "unpaired_electrons": 0, "guest's_distance_from_that_site_in_r²SCAN_Å": 0.06, "masses_amu": {"Mg": 24.3, "Al": 27.0}, "1e20_per_cm3_as_percent_of_the_atoms": 0.085}, "series": ["Defects on Al's site in Al2O3, at a charge of −1, as scatterers of heat", "Mg on Al's site in Al2O3, at each charge, as a scatterer of heat", "Mg on Al's site in different crystals, at a charge of −1, as a scatterer of heat"], "method": {"programs": "VASP 6.6.1 for the forces, phono3py 4.13 for three-phonon scattering and the Boltzmann equation, FourPhonon 1.3 for four-phonon scattering, and our own scripts for the sum over the three lowest branches, isotope scattering (by Tamura's formula), relaxations, force constants and T-matrix", "steps": ["The defect's spin and starting structure were taken from a separate search of ours in VASP, among several structures. By that search's energies in r²SCAN, set against HSE06's band edges, this is its stable charge for Fermi levels from 1.59 to 8.11 eV above the valence-band top, in a gap of 8.11 eV.", "It was relaxed in r²SCAN in supercells of 80 and 160 sites, and from r²SCAN's structure in HSE06 and in PBEsol in 80, each at that method's own lattice constants, in a uniform background charge. Its distances and stretching constants are given for the large supercell in r²SCAN, and for the small one in the other two.", "In each of those, force constants were calculated for the guest and its first neighbours, and for any far-moved or spin-bearing atoms and their neighbours, by moves of ±0.02 Å, with symmetry used for equivalent atoms. In r²SCAN's small supercell that was done for the nearest 11 atoms, out to about the second neighbours, and every method takes the outer ones' part from there. HSE06 and PBEsol take the change from the small supercell to the large one from r²SCAN. Further out, to about 8 Å, the change in the force constants comes from the defect's strain and the pure crystal's third-order constants.", "Each phonon's rate of scattering is the T-matrix's, which holds to all orders for one defect in an endless crystal (after Mingo and others, 2010). It's averaged over the defect's orientations, multiplied by the concentration, and added to the phonon's other rates. A rate that is given for a frequency is a weighted mean over the phonons within about 12% of it, each scaled to it as the fourth power (or within about 20% and as the square, for the pure crystal's). So near a sharp resonance it can be far from the rate at that very frequency. Mass and bonds interfere, so their separate parts don't add up to the whole. A resonance here is a frequency at which one scattering channel's phase shift rises through an odd multiple of π/2, where that channel scatters as strongly as it can. It may be sharp or very broad, and is counted only if the shift goes on by at least 0.1π before it falls back. The shifts are found with the crystal's spectrum smoothed over about 0.2% of its highest frequency, so a resonance that needs a sharper feature of that spectrum, such as a flat band's edge, isn't counted. In 200 tests on coarser grids of frequencies and wavevectors, 96% gave the same result within 3%. In the others the lowest resonance moved by up to 60%, or was found on only one grid.", "The pure crystal was relaxed in each method, at 0 K and with no thermal expansion. HSE06's was relaxed in r²SCAN with the hybrid's change in the forces and stress added, as found in a supercell of 80 atoms.", "Its harmonic force constants come from moving each atom by ±0.02 Å, in r²SCAN in a supercell of 160 atoms. HSE06's and PBEsol's are those, plus the method's own difference from r²SCAN in 80 atoms. Each supercell has one k-point, away from Γ, and a cutoff of 420 eV. The dipoles' long-range part has VASP's Born charges in PBEsol, and the electronic permittivity in r²SCAN from our DFT code. It's multiplied by 1.01 in HSE06 and 0.92 in PBEsol, as fitted to their distant force constants.", "Its third- and fourth-order constants were fitted to the forces in small, randomly shaken supercells, in r²SCAN and in PBEsol. HSE06 has no fit of its own. It takes r²SCAN's, with the third order multiplied by 0.99, the ratio of the two methods' cubic forces in one shaken supercell.", "The conductivity is the lattice's alone, with three-phonon, four-phonon and natural isotope scattering, and is a mean over directions unless one is named. Relaxation times were summed over a mesh of 2,535 wavevectors, except in the three lowest branches, which our own script summed over 6,000 distinct ones that crowd towards Γ. There the three- and four-phonon rates are interpolated, with the three-phonon ones near Γ calculated on meshes two and four times as fine. For longer waves than were calculated, both are taken to fall as the square of the frequency. What the full solution of the Boltzmann equation adds to the relaxation times' result was taken from a mesh of 441 wavevectors, and the tunnelling between branches was added."], "known_error": "This method missed our pass mark against measurements at 300 K. For 11 impurities that give few free carriers, r²SCAN's added thermal resistivity is typically off by a factor of 1.6, either way, where the mark was 1.5. The worst three are off by 2.5 to 3, and the conductivity itself typically by 22%. Of 21 pairs of their samples that differ clearly, 15 are in the right order. A twelfth impurity gave no result. No oxide is in that check. It's much worse for dopants that give free carriers. For five in Si, 3C-SiC and GaN, the measured added resistivity is typically four times r²SCAN's, and can be far more, probably because the carriers' own scattering is left out. So these values aren't those of a crystal with that many free carriers. The change in the force constants is cut off beyond the nearest atoms, in every method alike. Against r²SCAN's own forces for a frozen sound wave, on ten dopants, that put the bonds' part of the scattering off by about 10% in the middle of the acoustic band, and by a typical factor of 1.5 (2.7 at worst) at the lowest frequencies tested, either way. Against published calculations of 12 defects, r²SCAN's added resistivity is within 40% for nine. For three shallow dopants it's about two to four times smaller than theirs, which we haven't explained."}, "results": {"r²SCAN": {"mean_conductivity_at_300_K_without_free_carriers_W_per_m_K": {"pure": 38.8, "1e17 per cm³": 38.8, "1e18 per cm³": 38.8, "1e19 per cm³": 38.7, "1e20 per cm³": 37.4, "1e21 per cm³": 30.8}, "defects_per_cm3_that_lower_it_by": {"a tenth": 3.3e+20, "half": "over 1e21"}, "with_1e20_defects_per_cm3": {"fall_at_300_K_percent": 3.7, "added_thermal_resistivity_at_300_K_m_K_per_kW": 0.98, "conductivity_at_300_K_with_part_of_the_scattering_W_per_m_K": {"the change of mass alone": 38.8, "the change of the bonds alone": 37.3}, "other_conductivities_W_per_m_K": {"across c, at 300 K": {"pure": 38.9, "with_defects": 37.5}, "along c, at 300 K": {"pure": 38.7, "with_defects": 37.3}, "at 200 K": {"pure": 76.0, "with_defects": 71.6}, "at 400 K": {"pure": 26.5, "with_defects": 25.8}, "at 600 K": {"pure": 16.7, "with_defects": 16.5}, "with boundaries that limit free paths to 20 nm, at 300 K": {"pure": 13.3, "with_defects": 12.8}, "with boundaries that limit free paths to 100 nm, at 300 K": {"pure": 22.5, "with_defects": 21.5}, "with boundaries that limit free paths to 1000 nm, at 300 K": {"pure": 32.2, "with_defects": 30.8}}, "below_which_half_of_the_heat_is_carried_by_relaxation_times_at_300_K": {"frequency_THz": {"pure": 5.1}, "free_path_nm": {"pure": 53}}, "mean_scattering_rates_of_phonons_at_300_K_per_ns": {"2 THz": {"by_the_defects": 0.039, "by_their_mass_alone": 0.0007, "by_their_bonds_alone": 0.039, "in_the_pure_crystal": 33}, "3 THz": {"by_the_defects": 0.2, "by_their_mass_alone": 0.0038, "by_their_bonds_alone": 0.21, "in_the_pure_crystal": 75}, "4 THz": {"by_the_defects": 0.7, "by_their_mass_alone": 0.013, "by_their_bonds_alone": 0.74, "in_the_pure_crystal": 130}, "6 THz": {"by_the_defects": 5.3, "by_their_mass_alone": 0.098, "by_their_bonds_alone": 6.0, "in_the_pure_crystal": 260}, "8 THz": {"by_the_defects": 21, "by_their_mass_alone": 0.58, "by_their_bonds_alone": 26, "in_the_pure_crystal": 360}, "12 THz": {"by_the_defects": 59, "by_their_mass_alone": 1.1, "by_their_bonds_alone": 64, "in_the_pure_crystal": 350}}}, "lowest_resonance": "none up to 15 THz, below which over 90% of the pure crystal's heat is carried", "the_guest's_neighbours": [{"to": "3 O", "distance_Å": 1.95, "stretching_constant_eV_per_Å2": 6.8}, {"to": "3 O", "distance_Å": 2.08, "stretching_constant_eV_per_Å2": 1.8}], "Al's_neighbours_in_the_pure_crystal": [{"to": "3 O", "distance_Å": 1.85, "stretching_constant_eV_per_Å2": 6.7}, {"to": "3 O", "distance_Å": 1.97, "stretching_constant_eV_per_Å2": 1.5}], "principal_stiffnesses_against_moving_that_atom_alone_eV_per_Å2": {"Mg": [14.5, 18.2, 18.2], "Al in the pure crystal": [20.3, 23.0, 23.0]}}, "HSE06": {"mean_conductivity_at_300_K_without_free_carriers_W_per_m_K": {"pure": 36.7, "1e17 per cm³": 36.7, "1e18 per cm³": 36.7, "1e19 per cm³": 36.5, "1e20 per cm³": 35.4, "1e21 per cm³": 29.2}, "defects_per_cm3_that_lower_it_by": {"a tenth": 3.5e+20, "half": "over 1e21"}, "with_1e20_defects_per_cm3": {"fall_at_300_K_percent": 3.5, "added_thermal_resistivity_at_300_K_m_K_per_kW": 1.0, "conductivity_at_300_K_with_part_of_the_scattering_W_per_m_K": {"the change of mass alone": 36.6, "the change of the bonds alone": 35.3}, "other_conductivities_W_per_m_K": {"across c, at 300 K": {"pure": 36.7, "with_defects": 35.4}, "along c, at 300 K": {"pure": 36.6, "with_defects": 35.3}, "at 200 K": {"pure": 71.3, "with_defects": 67.3}, "at 400 K": {"pure": 25.2, "with_defects": 24.5}, "at 600 K": {"pure": 15.9, "with_defects": 15.7}, "with boundaries that limit free paths to 20 nm, at 300 K": {"pure": 12.9, "with_defects": 12.4}, "with boundaries that limit free paths to 100 nm, at 300 K": {"pure": 21.5, "with_defects": 20.5}, "with boundaries that limit free paths to 1000 nm, at 300 K": {"pure": 30.5, "with_defects": 29.2}}, "below_which_half_of_the_heat_is_carried_by_relaxation_times_at_300_K": {"frequency_THz": {"pure": 5.1}, "free_path_nm": {"pure": 51}}, "mean_scattering_rates_of_phonons_at_300_K_per_ns": {"2 THz": {"by_the_defects": 0.043, "by_their_mass_alone": 0.00072, "by_their_bonds_alone": 0.043, "in_the_pure_crystal": 35}, "3 THz": {"by_the_defects": 0.22, "by_their_mass_alone": 0.0039, "by_their_bonds_alone": 0.23, "in_the_pure_crystal": 80}, "4 THz": {"by_the_defects": 0.76, "by_their_mass_alone": 0.014, "by_their_bonds_alone": 0.81, "in_the_pure_crystal": 140}, "6 THz": {"by_the_defects": 5.9, "by_their_mass_alone": 0.1, "by_their_bonds_alone": 6.8, "in_the_pure_crystal": 280}, "8 THz": {"by_the_defects": 23, "by_their_mass_alone": 0.62, "by_their_bonds_alone": 28, "in_the_pure_crystal": 380}, "12 THz": {"by_the_defects": 62, "by_their_mass_alone": 1.1, "by_their_bonds_alone": 67, "in_the_pure_crystal": 380}}}, "lowest_resonance": "none up to 15 THz, below which over 90% of the pure crystal's heat is carried", "the_guest's_neighbours": [{"to": "3 O", "distance_Å": 1.94, "stretching_constant_eV_per_Å2": 6.8}, {"to": "3 O", "distance_Å": 2.08, "stretching_constant_eV_per_Å2": 1.7}], "Al's_neighbours_in_the_pure_crystal": [{"to": "3 O", "distance_Å": 1.85, "stretching_constant_eV_per_Å2": 6.4}, {"to": "3 O", "distance_Å": 1.97, "stretching_constant_eV_per_Å2": 1.4}], "principal_stiffnesses_against_moving_that_atom_alone_eV_per_Å2": {"Mg": [14.1, 18.0, 18.0], "Al in the pure crystal": [19.9, 22.7, 22.7]}}, "PBEsol": {"mean_conductivity_at_300_K_without_free_carriers_W_per_m_K": {"pure": 35.9, "1e17 per cm³": 35.9, "1e18 per cm³": 35.9, "1e19 per cm³": 35.8, "1e20 per cm³": 34.6, "1e21 per cm³": 28.4}, "defects_per_cm3_that_lower_it_by": {"a tenth": 3.3e+20, "half": "over 1e21"}, "with_1e20_defects_per_cm3": {"fall_at_300_K_percent": 3.7, "added_thermal_resistivity_at_300_K_m_K_per_kW": 1.1, "conductivity_at_300_K_with_part_of_the_scattering_W_per_m_K": {"the change of mass alone": 35.9, "the change of the bonds alone": 34.5}, "other_conductivities_W_per_m_K": {"across c, at 300 K": {"pure": 36.1, "with_defects": 34.8}, "along c, at 300 K": {"pure": 35.5, "with_defects": 34.1}, "at 200 K": {"pure": 69.5, "with_defects": 65.5}, "at 400 K": {"pure": 24.7, "with_defects": 24.0}, "at 600 K": {"pure": 15.6, "with_defects": 15.3}, "with boundaries that limit free paths to 20 nm, at 300 K": {"pure": 12.7, "with_defects": 12.2}, "with boundaries that limit free paths to 100 nm, at 300 K": {"pure": 21.2, "with_defects": 20.2}, "with boundaries that limit free paths to 1000 nm, at 300 K": {"pure": 29.9, "with_defects": 28.7}}, "below_which_half_of_the_heat_is_carried_by_relaxation_times_at_300_K": {"frequency_THz": {"pure": 5.0}, "free_path_nm": {"pure": 49}}, "mean_scattering_rates_of_phonons_at_300_K_per_ns": {"2 THz": {"by_the_defects": 0.047, "by_their_mass_alone": 0.00079, "by_their_bonds_alone": 0.047, "in_the_pure_crystal": 36}, "3 THz": {"by_the_defects": 0.25, "by_their_mass_alone": 0.0043, "by_their_bonds_alone": 0.25, "in_the_pure_crystal": 81}, "4 THz": {"by_the_defects": 0.86, "by_their_mass_alone": 0.015, "by_their_bonds_alone": 0.91, "in_the_pure_crystal": 140}, "6 THz": {"by_the_defects": 7.2, "by_their_mass_alone": 0.12, "by_their_bonds_alone": 8.4, "in_the_pure_crystal": 280}, "8 THz": {"by_the_defects": 25, "by_their_mass_alone": 0.7, "by_their_bonds_alone": 31, "in_the_pure_crystal": 360}, "12 THz": {"by_the_defects": 64, "by_their_mass_alone": 1.3, "by_their_bonds_alone": 68, "in_the_pure_crystal": 380}}}, "lowest_resonance": "none up to 15 THz, below which over 90% of the pure crystal's heat is carried", "the_guest's_neighbours": [{"to": "3 O", "distance_Å": 1.95, "stretching_constant_eV_per_Å2": 6.6}, {"to": "3 O", "distance_Å": 2.09, "stretching_constant_eV_per_Å2": 1.7}], "Al's_neighbours_in_the_pure_crystal": [{"to": "3 O", "distance_Å": 1.86, "stretching_constant_eV_per_Å2": 6.4}, {"to": "3 O", "distance_Å": 1.97, "stretching_constant_eV_per_Å2": 1.6}], "principal_stiffnesses_against_moving_that_atom_alone_eV_per_Å2": {"Mg": [13.4, 17.2, 17.2], "Al in the pure crystal": [19.0, 21.7, 21.7]}}}, "agreement": "At 300 K, 1e20 of these defects per cm³ lower the mean conductivity by 3.7% in r²SCAN, 3.5% in HSE06 and 3.7% in PBEsol. So the methods agree closely on the added resistivity, whose largest value is 1.07 times the smallest. Beside that of the Al that it replaces, the guest's mean stiffness is 23% lower in r²SCAN, 23% lower in HSE06 and 23% lower in PBEsol. In every method the change of the bonds alone scatters more than that of mass. None of them has a resonance in the range that was searched.", "structure": {"host": {"cell_in_Å": {"r²SCAN": {"a": 4.754, "c": 12.98}, "HSE06": {"a": 4.751, "c": 12.973}, "PBEsol": {"a": 4.773, "c": 13.008}}, "sites_in_r²SCAN": [["Al", "12c", 0.0, 0.0, 0.1482], ["O", "18e", 0.3063, 0.0, 0.25]], "starting_structure": "a measured one from the Crystallography Open Database"}, "the_guest's_place_in_r²SCAN_as_fractions_of_the_cell": [0.0, 0.0, 0.143], "nearby_atoms_in_r²SCAN_in_Å_from_the_guest_with_x_along_a_and_y_in_the_plane_of_a_and_b": [["Mg", 0.0, 0.0, 0.0], ["O", 0.99, 1.46, -0.81], ["O", -1.76, 0.13, -0.81], ["O", 0.77, -1.59, -0.81], ["O", 1.5, 0.01, 1.44], ["O", -0.76, 1.29, 1.44], ["O", -0.74, -1.31, 1.44], ["Al", 0.0, 0.0, 2.65], ["Al", -2.36, 1.36, 0.54], ["Al", 0.0, -2.72, 0.54], ["Al", 2.35, 1.36, 0.54]]}, "notes": {"on all the methods": ["These values are for this defect alone, spread at random, with no clusters or precipitates. The higher concentrations may be far more than the crystal can dissolve.", "A charged defect comes with free carriers or with other defects that balance its charge, and their own scattering is left out, as is any heat that carriers conduct. For a shallow dopant, the free carriers can scatter more than the dopant does.", "The charge's pull on the ions is included only within the supercell. In 16 tests in r²SCAN, carrying it on to 11 Å by Coulomb's law typically raised the added resistivity by about 10% (from −4 to +21%), so it's probably a little low here, unless other charges screen that pull. The rates at the lowest frequencies typically rose by half, and at most nearly threefold, while some others fell. In 56 more tests it moved the lowest resonance by over 10% in about a tenth, and at most by a factor of two.", "Spin–orbit coupling is left out.", "In r²SCAN, the added resistivity at 1e20 per cm³ changes by 0.29% without the finest mesh of wavevectors, by relaxation times, and by 3% if the second neighbours' own force constants come from the strain alone.", "One of the pure crystal's shear moduli can be found from its long waves in two ways, which elasticity requires to agree. As speeds of sound, they differ by 7% in r²SCAN, probably from errors in the supercell's most distant force constants. ", "The pure crystal's own force constants and scattering rates were calculated once beforehand, in 304 core-hours, which the runs below leave out.", "VASP prints its BRMIX warning once in a charged cell's first, rough run, since that starts from neutral atoms' density. That one is harmless."]}, "run_times": ["r²SCAN relaxation in VASP, 2 runs (80 to 160 atoms): 174 to 560 s each on 16 vCPUs (AMD EPYC, Intel Xeon).", "r²SCAN force constants in VASP, 3 runs (80 to 160 atoms): 900 to 1,358 s each on 16 vCPUs (Intel Xeon).", "the change in the force constants, and the supercell's stability, 4 runs: 1 to 2 s each on 4 vCPUs (AMD EPYC, Intel Xeon).", "the T-matrix, and the Boltzmann equation in phono3py, 3 runs: 144 to 254 s each on 16 vCPUs (AMD EPYC, Intel Xeon).", "the scattering's phase shifts, for any resonances, 3 runs: 73 to 76 s each on 16 vCPUs (AMD EPYC, Intel Xeon).", "HSE06 relaxation in VASP (80 atoms): 499 s on 16 vCPUs (AMD EPYC).", "HSE06 force constants in VASP (80 atoms): 2,980 s on 16 vCPUs (AMD EPYC).", "PBEsol relaxation in VASP (80 atoms): 79 s on 16 vCPUs (AMD EPYC).", "PBEsol force constants in VASP (80 atoms): 496 s on 16 vCPUs (AMD EPYC)."]}